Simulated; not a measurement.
{"formula": "FeRuIrSi", "space_group": "F-43m", "property": "Bader charges", "method": {"name": "r²SCAN, with Bader's analysis of the density", "program": "our DFT code", "known_error": "In our tests on over 100 crystals, our DFT code's and VASP's mean charges of an element differed by 0.01 e in the median, and by about 0.3 e at most, in perchlorates, where our DFT code's match a calculation with all the electrons."}, "notes": ["A Bader charge is not an oxidation state: in a salt it's usually smaller, and in an alloy it also counts how the atoms share the space.", "Our own script averages the atoms' charges, and gives any maximum of the density on a bond between two like atoms of a non-metal or metalloid to those atoms.", "Electrons between the atoms, as in an electride, count as an atom's unless the density has a maximum there.", "The values leave out spin–orbit coupling.", "The remaining notes are on the crystal's structure and ground state.", "r²SCAN puts the magnetic metals Cr, Fe and Co too low in energy beside many of their compounds, so one that has been made can seem unstable, most of all where that element is among its competing phases.", "The magnetic orders were compared without spin–orbit coupling, which is strong on Ru, and can change which is lowest.", "r²SCAN can give a metal moments that are too large, or that the real one lacks, and can choose the wrong order."], "values": {"mean_charges_e": {"Fe": 0.8, "Ru": -0.46, "Ir": -1.17, "Si": 0.83}, "mean_basin_volumes_Å3": {"Fe": 9.0, "Ru": 15.0, "Ir": 17.8, "Si": 9.9}}, "structure": {"cell": {"a": 5.911}, "sites": [["Fe", "4a", 0, 0, 0], ["Ru", "4c", 0.25, 0.25, 0.25], ["Ir", "4d", 0.75, 0.75, 0.75], ["Si", "4b", 0.5, 0.5, 0.5]], "relaxed_in": "r²SCAN", "starting_structure": "a calculated one from the Alexandria database"}, "ground_state": {"method": "r²SCAN", "program": "our DFT code", "energy_above_hull_meV_per_atom": 28, "magnetic_order": "ferromagnetic"}, "run_times": {"this_property": ["Our DFT code, r²SCAN single point with Bader charges (4 atoms, 16×16×16 k-mesh, spin-polarised): 40 s on 4 vCPUs (AMD EPYC)."]}}